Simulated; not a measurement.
{"formula": "Ba2RhGa3", "space_group": "P6_3/mmc", "property": "plasma frequency and Fermi velocity", "method": {"name": "r²SCAN", "program": "The DFT code and BoltzTraP2 26.3.1", "known_error": "In our tests on 28 metals, its plasma frequencies missed the measured ones by 13% in the median and were mostly too high, most of all in the magnets Fe and FeSn, at 1.7 and 2.6 times the measured."}, "notes": ["BoltzTraP2 interpolated the bands from 80 irreducible k-points. The sums over the Fermi surface are at 300 K, without spin–orbit coupling. The plasma frequency is Drude's, unscreened. All electrons are taken to have one mean free path λ, which isn't calculated. Correlations that make electrons heavier are left out."], "structure": {"cell": {"a": 6.231, "c": 8.752}, "sites": [["Ba", "4f", "1/3", "2/3", 0.0432], ["Rh", "2a", 0, 0, 0], ["Ga", "6h", 0.8606, 0.7212, 0.25]], "relaxed_in": "r²SCAN", "starting_structure": "a calculated one from the Alexandria database"}, "values": {"plasma_frequency_eV": 3.45, "rms_fermi_velocity_1e5_m_per_s": 4.27, "resistivity_times_mean_free_path_1e-16_ohm_m2": 19.0, "lowest_plasma_frequency_eV": 3.43, "highest_plasma_frequency_eV": 3.49, "resistivity_times_mean_free_path_along_best_axis_1e-16_ohm_m2": 18.2, "resistivity_times_mean_free_path_along_worst_axis_1e-16_ohm_m2": 19.4}, "ground_state": {"method": "r²SCAN", "program": "dft", "energy_above_hull_meV_per_atom": 90, "magnetic_order": "none"}, "notes_on_the_results": {"notes": ["The plasma frequency is 3.43 eV in the ab plane and 3.49 along c, with a root mean square of 3.45. On their own k-mesh, these sums have 0.61 states per eV and atom at the Fermi level.", "The resistivity times λ is 19.4 × 10⁻¹⁶ Ω m² in the ab plane and 18.2 along c, with a harmonic mean of 19.0."]}, "run_times": {"this_property": ["r²SCAN single point with band energies (12 atoms, 245 k-points, bands at 40 k-points): 24 s on 4 vCPUs (AMD EPYC).", "r²SCAN single point with band energies, 2 runs (12 atoms, 245 k-points): 13 s (bands at 80 k-points) and 22 s (bands at 320 k-points) on 16 vCPUs (AMD EPYC).", "BoltzTraP2, band interpolation and Boltzmann transport, 2 runs (12 atoms, 8 bands): 4 s (40 irreducible k-points) and 4 s (80 irreducible k-points) on 4 vCPUs (AMD EPYC).", "Together these used 11 vCPU-minutes."]}}